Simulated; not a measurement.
{"step": "CHCHCHC* → CHCHCH* + C*", "face": "Rh(100)", "about": "Part of a network of reactions for the thermal atomic layer deposition of Rh on itself. The slab was cut from the crystal at rev-vdW-DF2's lattice (a = 3.811 Å), and is 7.6 Å thick, with its lowest 60% of atoms held. In rev-vdW-DF2 its surface energy is 14% above that of the lowest face that was tried, (111). In rev-vdW-DF2's tests of this slab with Cl, CO and an adatom, a finer k-mesh than the energies' moved an energy of adsorption by up to 0.01 eV (0.6%), a wider cell (where the site was the same) by 0.007 eV (0.4%), and more held layers by 0.02 eV (1.1%), where the percentages are of those energies' mean size.", "method": "Plane-wave PAW DFT in our DFT code. rev-vdW-DF2 made the structures and vibrations, from starts that learned potentials proposed, and r²SCAN+rVV10, optB88-vdW and RPBE are single points on those structures. optB88-vdW is close kin to rev-vdW-DF2, so their agreement shows little, and RPBE has no dispersion, so it binds large fragments too weakly. A star marks what is adsorbed. Each fragment is alone in its cell on a clean face, where a film that grows is crowded and rough. Energies are electronic, with no zero-point energy unless they say so. The slab is Rh80, with its lowest 48 atoms held, in a cell of 1.16 nm² by 25 Å, with a dipole correction. Its k-mesh is 2×2 shifted for structures and 3×3 for energies, which are extrapolated from a Gaussian smearing of 0.2 eV. Each energy had a search for lower electronic states. rev-vdW-DF2's also tested for a magnet, and the other methods have spin only where it found one. Wavenumbers are with the slab held still, so by the reduced mass the stretch of a bond to one of its atoms is too low, by up to about half where that atom is much the lighter. Reactants and products are each at their lowest found, and apart, from runs that aren't among those timed here. Atoms count as bonded within 1.22 times the sum of their covalent radii plus 0.1 Å, and hollows of different stacking aren't told apart.", "search": "The learned potential PET-MAD began 18 scans and 40 guesses with the bonds half made, and refined the lowest, which it also tried at 24 other places. Another learned potential climbed from 32 copies of the lowest tops. DFT tried 1 of the lowest paths, and a lower one may exist. Moves between sites and conformers are taken to be faster than the step. One calculator jumped between all these structures, which is the likely cause of any warning on its trajectory's energy.", "known_errors": ["Against 15 barriers of small molecules on Ru, Rh, Ir and NiAl, derived from measurements (three are those of functionals that match molecular beams, one of them RPBE), the mean absolute error was 0.41 eV (46% of the mean size) in rev-vdW-DF2, 0.50 (55%) in r²SCAN+rVV10, 0.35 (39%) in optB88-vdW and 0.16 (18%) in RPBE. On average rev-vdW-DF2 put the 7 from the gas 0.56 eV (77%) too low, the 5 splittings on the surface 0.29 eV (31%) too low and the 3 recombinations 0.28 eV (22%) too high. In rev-vdW-DF2, 29 differences between them of over 0.2 eV (0.87 on average) were 58% off, and 86% had the right sign. So rev-vdW-DF2 missed our pass mark (0.2 eV and 25%, with differences under 50% off and 85% right in sign). RPBE met it. Trends between faces are barely tested. No measured case had a halogen, a precursor or a large ligand, or was on Mo or a silicide.", "A random 162 steps were searched again on PET-MAD alone, about three times as hard and from another seed. In rev-vdW-DF2 its top was over 0.1 eV lower (about 14% of a typical barrier) in 24, and that much higher in 11. Only 10 of the lower ones were converged saddles that lead to the products, and those were at most 0.5 eV lower.", "As a test of the program alone, VASP made r²SCAN+rVV10 single points on the same structures for 1099 steps of smaller fragments without spin. Its barriers differed from our DFT code's by a mean 0.004 eV (0.6% of their mean size), and by at most 0.03."], "outcome": "The top is a saddle that was converged on DFT's forces, with a negative curvature along its mode. DFT relaxations from its two sides gave the structures before and after it. Those could stop at 0.05 eV/Å, so either may be a shelf and no true minimum.", "top_above_the_reactants_eV": {"rev-vdW-DF2": 0.69, "r²SCAN+rVV10": 0.66, "optB88-vdW": 0.76, "RPBE": 0.77, "range": "0.11 eV, 15% of their mean size (0.10 eV without RPBE)"}, "reaction_energy_eV": {"rev-vdW-DF2": -0.59, "r²SCAN+rVV10": -0.71, "optB88-vdW": -0.57, "RPBE": -0.53, "range": "0.18 eV, 30% of their mean size (0.14 eV without RPBE)", "signs": "agree"}, "rates": {"about": "By transition-state theory, at kT/h over the highest in free energy of the top and the two sides, with no tunnelling, diffusion or count of equivalent paths. Where two fragments meet, a constant is per site, and is to be multiplied by both coverages. The adsorbate's atoms vibrate harmonically on a rigid slab, with imaginary modes and those under 50 cm⁻¹ raised to that, which understates the entropy of what is loosely bound.", "°C": [200, 300, 400], "forward": {"rev-vdW-DF2_zero_point_change_to_the_top_eV": -0.04, "rev-vdW-DF2_prefactor_over_the_top_at_300_°C_per_s": "7.6e+12", "log10_rate_constant_per_s": {"rev-vdW-DF2": [6.0, 7.2, 8.1], "r²SCAN+rVV10": [6.3, 7.5, 8.3], "optB88-vdW": [5.2, 6.6, 7.5], "RPBE": [5.1, 6.5, 7.4], "range": [1.2, 1.0, 0.9], "range_without_RPBE": [1.1, 0.9, 0.8]}}, "backward": {"rev-vdW-DF2_zero_point_change_to_the_top_eV": -0.01, "rev-vdW-DF2_prefactor_over_the_top_at_300_°C_per_s": "4.1e+12", "log10_rate_constant_per_s": {"rev-vdW-DF2": [-0.9, 1.5, 3.2], "r²SCAN+rVV10": [-1.9, 0.7, 2.5], "optB88-vdW": [-1.5, 1.0, 2.7], "RPBE": [-1.2, 1.2, 2.9], "range": [1.0, 0.8, 0.7], "range_without_RPBE": [1.0, 0.8, 0.7]}}}, "in_rev-vdW-DF2": {"apart": {"CHCHCHC*": "C to 4 Rh; C to 1 Rh (×2); C to 2 Rh", "CHCHCH*": "C to 2 Rh (×2)", "C*": "C to 5 Rh"}, "along_the_path": {"before": {"eV_against_the_top_on_the_structures_mesh": -0.51, "parting_C1–C2_Å": 1.44, "bonded": "C to 4 Rh; C to 1 Rh (×2); C to 2 Rh"}, "top": {"eV_against_the_top_on_the_structures_mesh": 0.0, "parting_C1–C2_Å": 1.66, "bonded": "C to 5 Rh; C to 2 Rh (×2); C to 1 Rh"}, "after": {"eV_against_the_top_on_the_structures_mesh": -0.71, "parting_C1–C2_Å": 2.52, "bonded": "C to 5 Rh; C to 2 Rh (×2); C to 1 Rh"}}, "at_the_top": {"bonds_to_the_slab_Å": {"C1–Rh(s)": [2.01, 2.04, 2.04, 2.04, 2.2], "C2–Rh(s)": [2.13, 2.18], "C4–Rh(s)": [2.26], "C6–Rh(s)": [2.03, 2.06]}, "own_bonds_Å": {"C1–C2": 1.66, "C2–H3": 1.1, "C2–C4": 1.46, "C4–H5": 1.1, "C4–C6": 1.44, "C6–H7": 1.1}, "bader_charge_e": -0.71, "bader_charges_e": {"C1": -0.45, "C2": -0.18, "H3": 0.08, "C4": -0.05, "H5": 0.05, "C6": -0.22, "H7": 0.05}, "work_function_eV": {"clean": 5.37, "with_it": 4.9}, "d_band_centre_of_the_bonded_atoms_when_clean_eV": -1.78, "largest_move_of_a_slab_atom_Å": 0.3, "wavenumbers_cm-1": "205i 189 250 300 342 457 492 514 528 614 692 821 886 934 1107 1149 1208 1332 2947 2975 3017", "structure_Å": "C1 0.00 0.00 0.38; C2 0.07 -1.02 1.69; H3 0.05 -0.32 2.53; C4 -0.52 -2.32 2.00; H5 -1.11 -2.33 2.93; C6 -0.05 -3.62 1.56; H7 -0.11 -4.41 2.33; Rh(s) -0.01 0.05 -1.82; Rh(s) -1.53 -1.34 0.23; Rh(s) -1.40 1.46 0.07; Rh(s) 1.49 -1.32 0.13; Rh(s) 1.38 1.47 0.07; Rh(s) -1.38 -4.02 0.05; Rh(s) 1.31 -3.97 0.10"}}, "run_times": ["a search for a fragment's poses with the learned potential PET-MAD (87 atoms): 563 s on 16 vCPUs (Intel Xeon).", "a search for a step's saddles with the learned potential PET-MAD (87 atoms): 1,186 s on 16 vCPUs (Intel Xeon).", "rev-vdW-DF2 search for a saddle and its ends in our DFT code, with the learned potential PET-MAD choosing the steps (87 atoms): 444 s on 16 vCPUs (AMD EPYC).", "rev-vdW-DF2 relaxation of a slab in our DFT code (80 atoms): 67 s on 16 vCPUs (Intel Xeon).", "rev-vdW-DF2 single point on a slab in our DFT code, with a search for lower electronic states, 3 runs (80 to 87 atoms): 36 to 521 s each on 16 vCPUs (AMD EPYC).", "r²SCAN+rVV10 single point on a slab in our DFT code, with a search for lower electronic states, 2 runs (80 to 87 atoms): 157 to 403 s each on 16 vCPUs (AMD EPYC).", "optB88-vdW single point on a slab in our DFT code, with a search for lower electronic states, 2 runs (80 to 87 atoms): 114 to 129 s each on 16 vCPUs (Intel Xeon).", "RPBE single point on a slab in our DFT code, with a search for lower electronic states, 2 runs (80 to 87 atoms): 102 to 153 s each on 16 vCPUs (Intel Xeon).", "searches for saddles and their ends with a learned potential, and not DFT (87 atoms): 30 s on one shared H100.", "rev-vdW-DF2 force constants of an adsorbate by finite differences in our DFT code, 2 runs (87 atoms): 384 to 1,001 s each on 16 vCPUs (AMD EPYC)."]}